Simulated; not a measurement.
{"formula": "SbF5", "space_group": "C2/c", "property": "lattice thermal conductivity", "of": {"temperature_K": 600}, "method": {"name": "the phonons' Boltzmann equation with three-phonon, four-phonon and isotope scattering, and wave-like tunnelling between branches, on forces from r²SCAN+rVV10", "program": "The DFT code, phono3py 4.13 and FourPhonon 1.3, with our own scripts for the force constants", "known_error": "In our tests near 300 K, some in PBEsol, crystals that were too anharmonic for this method or had imaginary modes came out at 0.3 to 4 times the measured value."}, "notes": ["An element's sites are numbered in the order in which the structure lists them.", "Wavevectors q are in the reciprocal axes of the conventional cell.", "The values leave out spin–orbit coupling.", "The remaining notes are on the crystal's structure and ground state.", "The gap of a halide in r²SCAN+rVV10 is typically 25 to 35% too narrow, by our tests."], "caution": "Some of these results are doubtful; see the notes after them.", "values": {"conductivity_W_per_m_K": null}, "structure": {"cell": {"a": 9.496, "b": 4.891, "c": 7.557, "beta": 113.87}, "sites": [["Sb", "4a", 0, 0, 0], ["F", "4e", 0, 0.1543, 0.25], ["F", "8f", 0.0925, 0.314, 0.959], ["F", "8f", 0.1924, 0.1523, 0.6382]], "relaxed_in": "r²SCAN+rVV10", "starting_structure": "a calculated one from the Alexandria database"}, "ground_state": {"method": "r²SCAN+rVV10", "program": "dft", "energy_above_hull_meV_per_atom": 0, "magnetic_order": "none"}, "notes_on_the_results": {"notes": ["The conductivity isn't settled, since at 600 K the calculated widths of its phonons are on average 14.6% of their frequencies, and we trust this perturbation theory only up to 8%. Without four-phonon scattering, whose calculated rates are unsure once they are so high, the mean width would be 5.8%. The fitted force constants give no imaginary phonon.", "Much of the heat would pass by tunnelling between modes, which this method overestimates in a crystal of weakly bound layers, chains or molecules. The solution itself came to 0.93 W/(m K), as a mean over directions. That and the figures below may be far off, and count as no values. In our tests, crystals that were too anharmonic mostly came out at 0.4 to 0.9 times their measured conductivities, but CuI at 4 times. The force constants were fitted to the forces in 118 randomly displaced supercells, with Born charges found by perturbation theory with r²SCAN.", "By direction, the solution came to 0.78 W/(m K) along a, 0.57 along b and 1.62 along c, and its principal values are 0.57, 0.61 and 1.62. The lowest lies along b. The lowest isn't settled, since much of it is tunnelling between modes, which this method overestimates across weakly bound layers or chains. The middle principal value, 0.61, may be too high, since 59% of it is tunnelling between modes, which this method overestimates across weakly bound chains or molecules.", "The heat capacity is 2.90 MJ/(m³ K). In displacements as large as classical thermal motion's, the cubic forces are 23% of the harmonic ones. The strongest bonds set that figure, which says little of a loosely held atom. Over all the modes, most of which carry little heat, the phonons' widths are on average 14.6% of their frequencies, and would be 5.8% without four-phonon scattering. Four-phonon collisions make 40% of the scattering of those that carry the heat.", "Half of the heat is carried by phonons below 62 cm⁻¹, and nine tenths below 345, in a spectrum that reaches 747 and whose widest gap runs from 550 to 618. Half is carried by free paths of over 1.4 nm, in modes that hold 3.3% of the heat capacity. Half is carried by phonons that are faster than 2.1 km/s, and half by those that live longer than 0.67 ps. These medians follow whichever modes still carry the heat, so more scattering can raise them.", "By frequency, in steps of 50 cm⁻¹ from zero, the shares of the heat are 42, 21, 7, 5, 8, 7, 1, 3, 0 and 3%, with 4% above 500. By branch, counted from the lowest at each wavevector, the first 6 carry 11, 19, 19, 3, 7 and 1%, and the other 30 together 39%.", "These are the 8 modes with the largest shares of the heat on this mesh of 770 wavevectors, each with its number of equivalent wavevectors, its frequency, speed and lifetime, and their joint share: branch 3 at q = (0, 1/11, 1/7), ×4, 34 cm⁻¹, 4.6 km/s, 3.2 ps, 2.6%; branch 3 at q = (1/5, 1/11, −1/7), ×4, 35 cm⁻¹, 4.3 km/s, 3.0 ps, 2.2%; branch 3 at q = (0, 0, 1/7), ×2, 33 cm⁻¹, 4.8 km/s, 4.0 ps, 2.0%; branch 3 at q = (1/5, 0, −1/7), ×2, 34 cm⁻¹, 4.6 km/s, 3.9 ps, 2.0%; branch 2 at q = (1/5, 0, 0), ×2, 14 cm⁻¹, 2.0 km/s, 11 ps, 1.1%; branch 3 at q = (1/5, 0, 0), ×2, 20 cm⁻¹, 2.6 km/s, 5.8 ps, 0.9%; branch 2 at q = (0, 0, 1/7), ×2, 14 cm⁻¹, 1.9 km/s, 11 ps, 0.9%; branch 3 at q = (1/5, 1/11, 1/7), ×4, 41 cm⁻¹, 3.9 km/s, 1.9 ps, 0.9%. The modes nearest Γ also stand for the longer waves that the mesh misses, so their shares, and those of the lowest frequencies, depend on the mesh. The four-phonon rates are sampled at random, so the lifetime and share of a mode that is scattered mostly that way can be far off.", "It would be 61% higher without four-phonon scattering, the same with one isotope of each element, and 1% lower by relaxation times, which treat every collision as resisting the flow. Tunnelling between modes gives 42% of it, or 0.39 W/(m K), which is left out of the shares of the heat above. Our own correction for the longest sound waves, which phono3py's mesh samples poorly, gives 5% of the conductivity. In grains of 100 nm, whose walls scatter every phonon, it is 0.91 W/(m K), or 98% as much. That includes 0.39 W/(m K) of tunnelling, which was calculated again with the walls' scattering added to the modes' widths. Of the heat in those grains, tunnelling aside, half is carried below 70 cm⁻¹ and nine tenths below 350, and the lowest three branches carry 47%. Tunnelling isn't calculated again for the mean values without four-phonon scattering and with one isotope of each element, but is held at 0.39 W/(m K).", "By the fitted force constants, the lowest optical mode at Γ is 69 cm⁻¹, moving the atoms mostly along a, with 57% of its kinetic energy on Sb and 43% on F (24% on F2 and 19% on F3); and the lowest mode of the waves that double the cell, at q = (0, 0, 1/2), is 38 cm⁻¹, moving the atoms mostly along b, with 53% of its kinetic energy on Sb and 47% on F (20% on F2 and 19% on F3). Under 40 cm⁻¹ the fit can be off by tens of cm⁻¹, and can hide a weak instability. A mode can be low because its atoms are heavy, so these shares needn't show which atom is held most loosely.", "At 600 K its phonons are strongly damped. Heat then also shifts their frequencies, which is left out, and can change the value by a third or more.", "A separate calculation of its harmonic spectrum, by frozen waves, found no imaginary mode at its own wavevectors.", "The remaining notes are on the crystal's structure and ground state.", "The crystal's relaxation moved far from the starting structure."]}, "run_times": {"this_property": ["Drawing of randomly displaced supercells: 1 s on 4 vCPUs (Intel Xeon).", "r²SCAN+rVV10 single point, 20 runs (36 atoms): from 12 s (6 k-points) to 21 s (2×2×2 k-mesh) on 4 vCPUs (AMD EPYC), summing to 5.5 min.", "r²SCAN+rVV10 single point, 102 runs: from 7 s (36 atoms, 12 k-points) to 14 s (60 atoms, 2×2×2 k-mesh) on 16 vCPUs (AMD EPYC), summing to 17 min.", "r²SCAN DFPT permittivity and Born charges with their ground state (12 atoms, 60 k-points, further k-points of its own for the field's response): 13 s on 16 vCPUs (AMD EPYC).", "phono3py and FourPhonon, phonon Boltzmann transport with three-phonon scattering and randomly sampled four-phonon processes, after a fit of force constants to given forces (12 atoms, 770 three-phonon q-points): 9.3 min on 16 vCPUs (Intel Xeon).", "Together these used 7.4 vCPU-hours."]}}